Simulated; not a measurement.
{"fragment": "CHOH", "formula": "CH2O", "covered_by": "F*, 14 in the cell, or 12.8 a nm²", "face": "Ir(211)", "about": "Part of a network of reactions for the thermal atomic layer deposition of Ir on itself. The slab was cut from the crystal at rev-vdW-DF2's lattice (a = 3.859 Å), and is 8.5 Å thick, with its lowest 50% of atoms held. It has (111) terraces three atoms wide, between (100) steps. In rev-vdW-DF2's tests of this slab with Cl, CO and an adatom, a finer k-mesh than the energies' moved an energy of adsorption by up to 0.008 eV (0.4%), a wider cell (where the site was the same) by 0.009 eV (0.5%), and more held layers by 0.02 eV (1.2%), where the percentages are of those energies' mean size.", "method": "Plane-wave PAW DFT in our DFT code. rev-vdW-DF2 made the structures and vibrations, from starts that learned potentials proposed, and r²SCAN+rVV10, optB88-vdW and RPBE are single points on those structures. optB88-vdW is close kin to rev-vdW-DF2, so their agreement shows little. RPBE has no dispersion, so it binds large fragments too weakly, to the slab and to each other. A star marks what is adsorbed. Energies are electronic, with no zero-point energy unless they say so. PET-MAD ran with D3 dispersion. The slab is Ir72, with its lowest 36 atoms held, in a cell of 1.09 nm² by 25 Å, with a dipole correction. Its k-mesh is 2×2 shifted for structures and 3×3 shifted for energies, which are extrapolated from a Gaussian smearing of 0.2 eV. Each energy had a search for lower electronic states. rev-vdW-DF2's also tested for a magnet, and the other methods have spin only where it found one. In a bond or a structure the slab's atoms are marked (s) and the layer's (l), and z is from the slab's highest atom under the layer alone. Atoms count as bonded within 1.22 times the sum of their covalent radii plus 0.1 Å, and hollows of different stacking aren't told apart. Wavenumbers are with the slab held still, so by the reduced mass the stretch of a bond to one of its atoms is too low, by up to about half where that atom is much the lighter. The layer is held still too, so the stretch of a heavy atom's bond to one of its light atoms can be several times too low. The layer's copies are spectators, and whatever the equation names is added to them. Every structure has that same count, which stay whole on the slab but are arranged anew, and its energy is taken against the layer alone, as its own search arranged it, which needn't be the lowest way. What is added can squeeze the spectators into the rest of a small cell, which can cost more than on a wide face at this coverage. Only a metal atom that is added, bare or in a complex, may bond to spectators, and not if one of its ligands is their like. Any other bond to one counts as another species, and so as another step. Whether such a layer would form, or last at a process's temperature, isn't tested here.", "the_layer_alone_in_rev-vdW-DF2": {"copies_by_their_bonds": {"F to 2 Ir": 8, "F to 1 Ir": 6}}, "known_errors": ["Against 9 binding energies of H, O and small molecules on Ru, Rh and Ir, derived from measurements, the mean absolute error was 0.33 eV (29% of the mean size) in rev-vdW-DF2, 0.49 (43%) in r²SCAN+rVV10, 0.33 (29%) in optB88-vdW and 0.29 (25%) in RPBE. In rev-vdW-DF2, all of them were too strong. RPBE's error is mostly that of NH₃ and two alkanes, which it binds too weakly or not at all. In rev-vdW-DF2, 7 differences between them of over 0.2 eV (0.61 on average) were 25% off, and 100% had the right sign. So rev-vdW-DF2 missed our pass mark (0.2 eV and 25%, with differences under 50% off and 85% right in sign). Trends between faces are barely tested. No measured case had a halogen, a precursor or a large ligand, or was on Mo or a compound.", "That check is of clean faces. Among spectators only two values were checked, water's binding among O on Ru and CO's barrier to burning among O on Rh (with 0.44 of a layer, against the measured 0.5), and the mean absolute error was 0.18 eV (20% of the mean size) in rev-vdW-DF2, 0.33 (37%) in r²SCAN+rVV10, 0.18 (21%) in optB88-vdW and 0.27 (30%) in RPBE. These are too few for a pass.", "A lower arrangement may exist. A fragment that is no step's reactant has seldom had such a start.", "Of 161 random states and tops on covered faces, a search twice as long from another seed found one lower by over 0.1 eV for 29 (18%), by 1.12 eV at most, and only a higher one for 25. It found one for 1 of the 2 that had none.", "In 14 random cases with no spin in the narrower cells, VASP's r²SCAN+rVV10 gave the saddles' heights over their two ends within 0.008 eV of this program's on average (1.0% of their mean size), and 0.04 eV at worst."], "search": "The learned potential PET-MAD relaxed 68 starts, and then 32 changes to the lowest. Some were set aside, as a spectator rose out of contact with the slab (12 starts); it bonded to a spectator (12 starts). Another learned potential relaxed the lowest again. DFT relaxed 4 of the proposed structures.", "reaction": "CH4(g) + H2O(g) → CHOH* + 2 H2(g)", "its_energy_eV": {"covered": {"rev-vdW-DF2": 0.33, "r²SCAN+rVV10": 0.78, "optB88-vdW": 0.29, "RPBE": 0.95, "range": "0.66 eV, 112% of their mean size (0.49 eV without RPBE)", "signs": "agree"}, "clean": {"rev-vdW-DF2": 0.45, "r²SCAN+rVV10": 0.47, "optB88-vdW": 0.47, "RPBE": 1.1}}, "rise_from_the_clean_face_eV": {"rev-vdW-DF2": -0.13, "r²SCAN+rVV10": 0.31, "optB88-vdW": -0.18, "RPBE": -0.15, "range": "0.49 eV, 255% of their mean size (0.49 eV without RPBE)", "signs": "differ"}, "in_rev-vdW-DF2": {"bonded": "C to 1 Ir", "bonded_on_the_clean_face": "C to 2 Ir", "bonds_to_the_slab_Å": {"C1–Ir(s)": [1.95]}, "own_bonds_Å": {"C1–H2": 1.11, "C1–O3": 1.26, "O3–H4": 1.03}, "bader_charge_e": 0.46, "bader_charges_e": {"C1": 0.7, "H2": 0.16, "O3": -1.07, "H4": 0.67}, "work_function_eV": {"the_layer_alone": 7.7, "with_it": 7.7}, "wavenumbers_cm-1": "101 157 230 324 521 724 991 1221 1301 1481 2562 2902", "to_the_nearest_spectators_Å": ["H4–F(l) 1.50", "H4–F(l) 2.46", "H4–F(l) 2.51"], "structure_Å": "C1 0.00 0.00 1.81; H2 -0.72 -0.42 2.54; O3 0.95 0.65 2.34; H4 1.67 1.07 1.72; Ir(s) -0.47 -0.41 -0.04; F(l) 2.89 1.64 1.07; F(l) 0.72 3.22 0.98; F(l) 2.83 -0.83 0.56"}, "run_times": ["a search for a fragment's layers with the learned potential PET-MAD (98 atoms): 3,313 s on 16 vCPUs (AMD EPYC).", "anneals by molecular dynamics, and relaxations with a learned potential, and not DFT (86 atoms): 99 s on one shared H100.", "relaxations with a learned potential, and not DFT, 2 runs (86 to 90 atoms): 1 to 2 s each on one shared H100.", "rev-vdW-DF2 relaxation of a slab in our DFT code, 8 runs (86 to 90 atoms): 66 to 229 s each on 16 vCPUs (AMD EPYC).", "rev-vdW-DF2 single point on a slab in our DFT code, with a search for lower electronic states, 3 runs (86 to 90 atoms): 36 to 1,249 s each on 16 vCPUs (AMD EPYC, Intel Xeon).", "a search for a fragment's poses with the learned potential PET-MAD (76 atoms): 165 s on 16 vCPUs (AMD EPYC).", "a search for a fragment's poses among spectators with the learned potential PET-MAD (90 atoms): 612 s on 16 vCPUs (Intel Xeon).", "r²SCAN+rVV10 single point on a slab in our DFT code, with a search for lower electronic states, 2 runs (86 to 90 atoms): 187 to 201 s each on 16 vCPUs (AMD EPYC).", "optB88-vdW single point on a slab in our DFT code, with a search for lower electronic states, 2 runs (86 to 90 atoms): 57 to 60 s each on 16 vCPUs (AMD EPYC).", "RPBE single point on a slab in our DFT code, with a search for lower electronic states, 2 runs (86 to 90 atoms): 44 to 53 s each on 16 vCPUs (AMD EPYC).", "rev-vdW-DF2 force constants of an adsorbate by finite differences in our DFT code (90 atoms): 456 s on 16 vCPUs (AMD EPYC)."]}